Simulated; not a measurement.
{"formula": "Sr2Pd6SnAs", "space_group": "R-3m", "property": "plasma frequency and Fermi velocity", "method": {"name": "r²SCAN", "program": "The DFT code and BoltzTraP2 26.3.1", "known_error": "In our tests on 28 metals, its plasma frequencies missed the measured ones by 13% in the median and were mostly too high, most of all in the magnets Fe and FeSn, at 1.7 and 2.6 times the measured."}, "notes": ["BoltzTraP2 interpolated the bands from 288 irreducible k-points. The sums over the Fermi surface are at 300 K, without spin–orbit coupling. The plasma frequency is Drude's, unscreened. All electrons are taken to have one mean free path λ, which isn't calculated. Correlations that make electrons heavier are left out."], "structure": {"cell": {"a": 6.639, "c": 17.549}, "sites": [["Sr", "6c", 0, 0, 0.2776], ["Pd", "18h", 0.139, 0.861, 0.1166], ["Sn", "3a", 0, 0, 0], ["As", "3b", 0, 0, 0.5]], "relaxed_in": "r²SCAN", "starting_structure": "a calculated one from the Alexandria database"}, "values": {"plasma_frequency_eV": 3.2, "rms_fermi_velocity_1e5_m_per_s": 4.62, "resistivity_times_mean_free_path_1e-16_ohm_m2": 24.3, "lowest_plasma_frequency_eV": 2.47, "highest_plasma_frequency_eV": 3.51, "resistivity_times_mean_free_path_along_best_axis_1e-16_ohm_m2": 21.1, "resistivity_times_mean_free_path_along_worst_axis_1e-16_ohm_m2": 35.1}, "ground_state": {"method": "r²SCAN", "program": "dft", "energy_above_hull_meV_per_atom": 87, "magnetic_order": "none"}, "notes_on_the_results": {"notes": ["The plasma frequency is 3.51 eV in the ab plane and 2.47 along c, with a root mean square of 3.20. On their own k-mesh, these sums have 0.41 states per eV and atom at the Fermi level.", "The resistivity times λ is 21.1 × 10⁻¹⁶ Ω m² in the ab plane and 35.1 along c, with a harmonic mean of 24.3."]}, "run_times": {"this_property": ["r²SCAN single point with band energies (10 atoms, 6×6×6 k-mesh, bands at 44 k-points): 28 s on 4 vCPUs (Intel Xeon).", "r²SCAN single point with band energies, 4 runs (10 atoms, 6×6×6 k-mesh): from 8 s (bands at 288 k-points) to 28 s (bands at 320 k-points) on 16 vCPUs, summing to 78 s.", "BoltzTraP2, band interpolation and Boltzmann transport, 3 runs (10 atoms, 4 bands): from 4 s (44 irreducible k-points) to 4 s (288 irreducible k-points) on 4 vCPUs (AMD EPYC), summing to 12 s.", "Together these used 23 vCPU-minutes."]}}